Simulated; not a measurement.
{"formula": "PaCuSi", "space_group": "P6_3/mmc", "property": "Bader charges", "method": {"name": "r²SCAN, with Bader's analysis of the density", "program": "our DFT code", "known_error": "In our tests on over 100 crystals, our DFT code's and VASP's mean charges of an element differed by 0.01 e in the median, and by about 0.3 e at most, in perchlorates, where our DFT code's match a calculation with all the electrons."}, "notes": ["A Bader charge is not an oxidation state: in a salt it's usually smaller, and in an alloy it also counts how the atoms share the space.", "Our own script averages the atoms' charges, and gives any maximum of the density on a bond between two like atoms of a non-metal or metalloid to those atoms.", "Electrons between the atoms, as in an electride, count as an atom's unless the density has a maximum there.", "The values leave out spin–orbit coupling.", "The remaining notes are on the crystal's structure and ground state.", "Few compounds of Pa have been made, so a missing competing phase is likelier than usual.", "DFT can miss strong correlation in the 5f bands of protactinium, so the real states at the Fermi level may be quite different."], "structure": {"cell": {"a": 3.991, "c": 7.931}, "sites": [["Pa", "2a", 0, 0, 0], ["Cu", "2c", "1/3", "2/3", 0.25], ["Si", "2d", "1/3", "2/3", 0.75]], "relaxed_in": "r²SCAN", "starting_structure": "a calculated one from the Alexandria database"}, "values": {"mean_charges_e": {"Pa": 1.6, "Cu": -0.81, "Si": -0.79}, "mean_basin_volumes_Å3": {"Pa": 21.4, "Cu": 15.3, "Si": 18.1}}, "ground_state": {"method": "r²SCAN", "program": "our DFT code", "energy_above_hull_meV_per_atom": 0, "magnetic_order": "none"}, "run_times": {"this_property": ["Our DFT code, r²SCAN single point with Bader charges (6 atoms, 1,029 k-points): 42 s on 4 vCPUs (Intel Xeon)."]}}